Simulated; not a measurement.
{"formula": "CaAuSi", "space_group": "Imm2", "property": "plasma frequency and Fermi velocity", "method": {"name": "r²SCAN", "program": "The DFT code and BoltzTraP2 26.3.1", "known_error": "In our tests on 28 metals, its plasma frequencies missed the measured ones by 13% in the median and were mostly too high, most of all in the magnets Fe and FeSn, at 1.7 and 2.6 times the measured."}, "notes": ["BoltzTraP2 interpolated the bands from 317 irreducible k-points. The sums over the Fermi surface are at 300 K, without spin–orbit coupling. The plasma frequency is Drude's, unscreened. All electrons are taken to have one mean free path λ, which isn't calculated. Correlations that make electrons heavier are left out."], "structure": {"cell": {"a": 4.445, "b": 7.085, "c": 7.632}, "sites": [["Ca", "2a", 0, 0, 0], ["Ca", "2b", 0, 0.5, 0.0755], ["Au", "4d", 0, 0.2221, 0.3745], ["Si", "4d", 0, 0.3207, 0.7071]], "relaxed_in": "r²SCAN", "starting_structure": "a calculated one from the Open Quantum Materials Database"}, "values": {"plasma_frequency_eV": 3.74, "rms_fermi_velocity_1e5_m_per_s": 6.08, "resistivity_times_mean_free_path_1e-16_ohm_m2": 23.2, "lowest_plasma_frequency_eV": 3.54, "highest_plasma_frequency_eV": 3.87, "resistivity_times_mean_free_path_along_best_axis_1e-16_ohm_m2": 18.5, "resistivity_times_mean_free_path_along_worst_axis_1e-16_ohm_m2": 28.8}, "ground_state": {"method": "r²SCAN", "program": "dft", "energy_above_hull_meV_per_atom": 0, "magnetic_order": "none"}, "notes_on_the_results": {"notes": ["The plasma frequency is 3.87 eV along b, 3.80 along a and 3.54 along c, with a root mean square of 3.74. On their own k-mesh, these sums have 0.29 states per eV and atom at the Fermi level.", "The resistivity times λ is 18.5 × 10⁻¹⁶ Ω m² along b, 24.7 along a and 28.8 along c, with a harmonic mean of 23.2."]}, "run_times": {"this_property": ["r²SCAN single point with band energies (6 atoms, 360 k-points, bands at 106 k-points): 21 s on 4 vCPUs (AMD EPYC).", "r²SCAN single point with band energies, 2 runs (6 atoms, 360 k-points): 16 s (bands at 320 k-points) and 17 s (bands at 317 k-points) on 16 vCPUs (AMD EPYC).", "BoltzTraP2, band interpolation and Boltzmann transport, 2 runs (6 atoms, 3 bands): 6 s (106 irreducible k-points) and 7 s (317 irreducible k-points) on 4 vCPUs (Intel Xeon).", "Together these used 11 vCPU-minutes."]}}